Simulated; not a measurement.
{"formula": "Ca4PdN", "space_group": "C2/c", "property": "Bader charges", "method": {"name": "r²SCAN, with Bader's analysis of the density", "program": "our DFT code", "known_error": "In our tests on over 100 crystals, our DFT code's and VASP's mean charges of an element differed by 0.01 e in the median, and by about 0.3 e at most, in perchlorates, where our DFT code's match a calculation with all the electrons."}, "notes": ["Sites are numbered by element in the order of the structure's list, and are given only where an element's atoms differ by 0.05 e or more.", "A Bader charge is not an oxidation state: in a salt it's usually smaller, and in an alloy it also counts how the atoms share the space.", "Our own script averages the atoms' charges, and gives any maximum of the density on a bond between two like atoms of a non-metal or metalloid to those atoms.", "Electrons between the atoms, as in an electride, count as an atom's unless the density has a maximum there."], "values": {"mean_charges_e": {"Ca": 1.21, "Pd": -2.72, "N": -2.11}, "charges_of_unlike_sites_e": {"Ca1": 1.08, "Ca2": 1.34}, "mean_basin_volumes_Å3": {"Ca": 18.2, "Pd": 55.4, "N": 23.5}}, "structure": {"cell": {"a": 8.416, "b": 14.205, "c": 6.307, "beta": 126.43}, "sites": [["Ca", "8f", 0.1399, 0.1946, 0.1503], ["Ca", "8f", 0.2348, 0.0362, 0.7097], ["Pd", "4e", 0, 0.6347, 0.25], ["N", "4e", 0, 0.0698, 0.25]], "relaxed_in": "r²SCAN", "starting_structure": "a calculated one from the Alexandria database"}, "ground_state": {"method": "r²SCAN", "program": "our DFT code", "energy_above_hull_meV_per_atom": 96, "magnetic_order": "none"}, "run_times": {"this_property": ["Our DFT code, r²SCAN single point with Bader charges (12 atoms, 324 k-points): 11 s on 16 vCPUs (AMD EPYC)."]}}